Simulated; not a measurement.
{"material": "bilayer ThSe₃", "family": "van der Waals bilayers", "design": {"layer": "ThSe3"}, "joint": "bilayer ThSe₃", "method": "Two layers in vacuum, at 0 K, with their atoms and lattice relaxed in r²SCAN+rVV10 (PAW, 500 eV, and 700 eV for the lattice). They are also pressed up to 1.2 Å closer and relaxed again, and the lower minimum is kept. Stiffnesses are those between the layers' centres of mass, with each plane of atoms free to move as a whole, and that for shear is the mean of two directions. The parted layers keep the joint's lattice. Where a crystal has two unlike gaps that alternate, only one is calculated. Band gaps are found on a k-mesh, where any spin–orbit shift is r²SCAN's, and any shift to HSE06 is interpolated from a mesh that may be coarser. Energies and forces have no spin–orbit coupling or dipole correction. No other stacking, magnetic order or charge-density wave is sought.", "check_against_measurements": {"summary": "Against the shear modes of few-layer graphene, hBN and 18 stacks of chalcogenides, measured by Raman scattering or pump and probe, the mean shear stiffness was 38% off in a change between two of them, and it met the check's bar only without Bi₂Te₃ (Zhao et al., 2014), which had been set aside beforehand. It was too low in every case, and by 26 to 62% in the tellurides, among them MnBi₂Te₄ (Bartram et al., 2022), the only magnet or ternary, and one crystal's softer direction was threefold off (Froehlicher et al., 2017). Against breathing modes the normal stiffness was too low in 17 of 20 crystals, and most of its error is from Bi₂Te₃ and MnBi₂Te₄, whose measurements others contradict. The gap was 0.15 Å wider on average than 26 bulk crystals' (Crystallography Open Database), or 0.08 Å without the four whose outermost atoms are pnictogens. The work of separation missed its bar, and at 0.19 J/m² off in a change did no better than predicting none.", "properties": {"shear stiffness": {"bar": "met", "least_change_taken_as_resolved": "40%"}, "normal stiffness": {"bar": "missed, with an error in a change of 76% on all 20 crystals, against a bar of 28%, and 104% for predicting no change", "least_change_taken_as_resolved": "80%"}, "gap between the layers": {"bar": "missed, with an error in a change of 0.33 Å, against a bar of 0.15, and 0.64 for predicting no change", "least_change_taken_as_resolved": "0.35 Å"}}, "failed": {"work of separation": "an error in a change of 0.19 J/m², against a bar of 0.10 and 0.19 for predicting no change"}}, "start": "The layers began as they lie in a library's structure of the crystal, which a learned potential had relaxed. Their gap began at 3.40 Å. Once relaxed, they were pressed 1.2 Å closer and relaxed again, which led to the same energy, within 0.002 J/m².", "spins": "The calculation has no spin polarisation.", "k_mesh": [13, 10], "values": {"normal_stiffness_GPa_per_nm": 41.9, "breathing_mode_per_cm": 19.1, "breathing_mode_share_of_rigid_motion": 0.99, "shear_stiffness_GPa_per_nm": 15.2, "shear_modes_per_cm": [10.5, 12.5], "gap_between_outermost_nuclei_angstrom": 3.0, "nearest_atoms": "Se–Se", "nearest_distance_angstrom": 3.91, "work_of_separation_J_per_m2": 0.278, "rigid_pull_angstrom_and_J_per_m2": [[-0.367, 0.0464], [-0.187, 0.0103], [-0.007, 0.0], [0.173, 0.0064], [0.353, 0.0226], [0.533, 0.0439], [0.713, 0.067], [0.893, 0.0898], [1.073, 0.1113]], "one_layer_as_it_lies_in_the_joint": {"method": "HSE06 plus r²SCAN's spin–orbit shift", "band_gap_eV": 2.26}, "bilayer": {"method": "HSE06 plus r²SCAN's spin–orbit shift", "band_gap_eV": 2.12}}, "structure_before_relaxing": {"lattice_angstrom": [[4.2777, 0.0, 0.0], [0.0, 5.8624, 0.0], [0.0, 0.0, 32.4]], "symbols": ["Th", "Th", "Se", "Se", "Se", "Se", "Se", "Se", "Th", "Th", "Se", "Se", "Se", "Se", "Se", "Se"], "positions_angstrom": [[3.208, 0.875, 12.741], [1.069, 3.798, 9.762], [3.208, 3.811, 11.861], [1.069, 0.862, 10.642], [1.069, 2.118, 14.4], [1.069, 5.596, 14.502], [3.208, 2.555, 8.103], [3.208, 4.939, 8.001], [3.208, 5.548, 22.638], [1.069, 2.609, 19.659], [3.208, 2.622, 21.758], [1.069, 5.535, 20.539], [1.069, 0.929, 24.297], [1.069, 4.407, 24.399], [3.208, 1.366, 18.0], [3.208, 3.75, 17.898]], "layer": [0, 0, 0, 0, 0, 0, 0, 0, 1, 1, 1, 1, 1, 1, 1, 1]}, "structure": {"lattice_angstrom": [[4.2337, 0.0, 0.0], [0.0, 5.7511, 0.0], [0.0, 0.0, 30.24]], "symbols": ["Th", "Th", "Se", "Se", "Se", "Se", "Se", "Se", "Th", "Th", "Se", "Se", "Se", "Se", "Se", "Se"], "positions_angstrom": [[3.175, 0.89, 11.859], [1.058, 3.766, 8.827], [3.175, 3.769, 10.928], [1.058, 0.888, 9.758], [1.058, 2.119, 13.53], [1.058, 5.501, 13.623], [3.175, 2.567, 7.121], [3.175, 4.938, 7.094], [3.175, 5.403, 21.42], [1.058, 2.528, 18.388], [3.175, 2.53, 20.489], [1.058, 5.4, 19.319], [1.058, 0.851, 23.126], [1.058, 4.23, 23.153], [3.175, 1.299, 16.717], [3.175, 3.668, 16.624]], "layer": [0, 0, 0, 0, 0, 0, 0, 0, 1, 1, 1, 1, 1, 1, 1, 1]}, "run_times": ["r²SCAN+rVV10 relaxation of the lattice in the DFT code, 2 runs (16 atoms): 352 to 573 s each on 16 vCPUs (AMD EPYC, Intel Xeon).", "r²SCAN+rVV10 relaxation, 3 runs (8 to 16 atoms): 47 to 127 s each on 16 vCPUs (AMD EPYC, Intel Xeon).", "r²SCAN+rVV10 single points, 9 runs (16 atoms): 191 to 637 s each on 16 vCPUs (AMD EPYC, Intel Xeon).", "r²SCAN+rVV10 band edges, 4 runs (8 to 16 atoms): 8 to 27 s each on 16 vCPUs (AMD EPYC).", "r²SCAN spin–orbit band edges (8 atoms): 89 s on 16 vCPUs (AMD EPYC).", "HSE06 band edges, 2 runs (8 to 16 atoms): 156 to 3,656 s each on 16 vCPUs (AMD EPYC).", "r²SCAN spin–orbit band edges (16 atoms): 190 s on 60 vCPUs (AMD EPYC)."]}